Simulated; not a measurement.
{"material": "amorphous TiO₂ on monolayer WS₂", "family": "amorphous insulators on monolayer channels", "design": {"channel": "WS2", "host": "Ti", "guest": null, "share": 0.1, "nitrogen": 0}, "what": "one periodic stack of amorphous TiO₂ and monolayer WS₂, with two interfaces", "formula": "Ti38W12H8O80S24", "method": "A stack is periodic, with one perfect trigonal prismatic sheet of 12 formula units between the two faces of a film of the insulator. The film was melted and quenched alone by the learned potential PET-MAD, with every mass set to 25 u, and four hydrogens on each face, which extra anions balance (two H₂O in an oxide). Restraints kept it within 21 Å, the anions apart, and each hydrogen on an anion near its face. That potential, with D3's dispersion, laid the sheet on the film and set the stack's height. Then r²SCAN+rVV10 relaxed its atoms for up to about eight steps at Γ, and r²SCAN at one other k-point lined up the sheet and the film's middle by the potentials at their atoms. The insulator's edges are medians over 6 cells of the glass alone, which PET-MAD quenched and r²SCAN relaxed. They are from PBE0 with 1/ε∞ of exact exchange, in one snapshot of PET-MAD's zero-point and 300 K vibrations. The sheet is cut from the 2H crystal, as r²SCAN+rVV10 relaxes that. Its edges are the free sheet's in HSE06, each moved as spin–orbit coupling moves r²SCAN's. The code is our DFT code, but for the crystal, the spin–orbit shifts and the glass's ε∞, which are VASP's.", "check_against_measurements": {"summary": "This method failed its check, against 20 barriers for holes by photoemission on MoS₂ and WS₂ of one or more layers. A change of insulator was 1.31 eV off (root mean square), where 0.5 was allowed and predicting no change gives 1.28. The values were 1.0 eV off, and the worst, one each of TiO₂ and ZnO, 2.5 eV. Three changes of channel on silica were 0.95 eV off, against 0.57. Six conduction edges by internal photoemission were from 0.4 eV too low to 1.4 eV too high. These figures are from before hydrogen was tethered to the anions in the melt. The channel's gap, which the barrier for electrons subtracts, is unchecked, as are the density, the permittivity and the bonds.", "properties": {}}, "caveats": ["The barriers rest on the dipoles of the film's faces, which the potential and the assumed amount of hydrogen set, and the standard errors leave that out. The potential feels no long-range field, and nothing keeps a film unpolarised. So a stack's barriers are for the film's middle, between faces whose own can differ by 2 eV. An insulator that is grown on a sheet may meet it quite differently, and its screening of the sheet's gap isn't included.", "A stack has a gap if r²SCAN gives it over 0.3 eV at its one k-point. The others are averaged in, and the mean is unsound if they are the majority.", "By our own rule, a cell is partly crystallised if its cations' strongest Bragg peak is over half a perfect crystal's. Glassy ones have 0.15 to 0.4 of it, and some lie between.", "The hybrid's gaps of these glasses can miss those of real films by about 2 eV either way. Silica's is 9.9 eV against a measured 8.9 (Afanas'ev and Stesmans, 2000).", "The quick quench leaves defects in some films, such as molecules of water, or silicon with under four anions."], "this_stack": {"electron_barrier_ev": -0.221, "hole_barrier_ev": 2.791, "r2scan_gap_at_one_k_point_ev": 1.328}, "mean_of_all_stacks": {"electron_barrier_ev": -0.002, "hole_barrier_ev": 2.573, "percent_with_a_gap": 100.0}, "partly_crystallised": false, "strongest_bragg_peak_of_the_cations": 0.365, "closest_pair_across_without_hydrogen": {"atoms": "S–O", "angstrom": 3.09}, "hydrogens_on_no_anion": 0, "oxygens_with_two_or_more_hydrogens": 1, "quench_ps": 14.7, "structure_from_learned_potential": {"lattice_angstrom": [[10.97, 0.0, 0.0], [-5.485, 9.5, 0.0], [0.0, 0.0, 23.275]], "sites_fractional": [["W", 0.1563, 0.671, 0.0755], ["S", 0.8229, 0.3365, 0.0091], ["S", 0.822, 0.3375, 0.1433], ["W", 0.3228, 0.0039, 0.0755], ["S", 0.9884, 0.6704, 0.0084], ["S", 0.9898, 0.6709, 0.1424], ["W", 0.1558, 0.1705, 0.0762], ["S", 0.8212, 0.8366, 0.0098], ["S", 0.8229, 0.8364, 0.1435], ["W", 0.3226, 0.5041, 0.0765], ["S", 0.9888, 0.1699, 0.0093], ["S", 0.9897, 0.1707, 0.1436], ["W", 0.4893, 0.837, 0.0761], ["S", 0.1561, 0.5033, 0.009], ["S", 0.1561, 0.5052, 0.1433], ["W", 0.4889, 0.3364, 0.0761], ["S", 0.1555, 0.0043, 0.0086], ["S", 0.156, 0.0037, 0.1428], ["W", 0.6558, 0.6703, 0.0764], ["S", 0.3223, 0.3379, 0.0097], ["S", 0.3231, 0.3374, 0.1434], ["W", 0.8222, 0.0034, 0.0767], ["S", 0.4893, 0.67, 0.0092], ["S", 0.49, 0.6707, 0.1432], ["W", 0.6561, 0.17, 0.0761], ["S", 0.3239, 0.8377, 0.0083], ["S", 0.3224, 0.8378, 0.1427], ["W", 0.823, 0.5034, 0.0759], ["S", 0.4903, 0.1709, 0.0088], ["S", 0.4892, 0.1701, 0.1431], ["W", 0.9891, 0.8369, 0.0758], ["S", 0.6555, 0.5036, 0.0095], ["S", 0.6556, 0.5031, 0.1427], ["W", 0.9891, 0.337, 0.0764], ["S", 0.6562, 0.0033, 0.0092], ["S", 0.6551, 0.0034, 0.1435], ["Ti", 0.2887, 0.1594, 0.6357], ["Ti", 0.8334, 0.2453, 0.6069], ["Ti", 0.2491, 0.8695, 0.3496], ["O", 0.3665, 0.8774, 0.6781], ["O", 0.5923, 0.6101, 0.2985], ["O", 0.595, 0.346, 0.2745], ["O", 0.6437, 0.5021, 0.6798], ["O", 0.6873, 0.3575, 0.894], ["O", 0.4095, 0.7036, 0.6282], ["Ti", 0.8781, 0.6041, 0.4295], ["O", 0.2815, 0.0503, 0.8089], ["O", 0.6212, 0.5987, 0.8832], ["O", 0.1193, 0.0322, 0.6622], ["O", 0.1096, 0.7595, 0.6073], ["O", 0.1526, 0.7327, 0.2927], ["Ti", 0.9924, 0.1335, 0.425], ["Ti", 0.2564, 0.0658, 0.4611], ["O", 0.6841, 0.2955, 0.617], ["O", 0.0243, 0.4248, 0.3361], ["O", 0.7185, 0.1406, 0.5445], ["O", 0.467, 0.2865, 0.5838], ["O", 0.8799, 0.7756, 0.6838], ["O", 0.7231, 0.7249, 0.7778], ["O", 0.594, 0.7248, 0.4037], ["O", 0.9257, 0.044, 0.7281], ["Ti", 0.4297, 0.6556, 0.5504], ["Ti", 0.6154, 0.2007, 0.707], ["Ti", 0.2507, 0.1838, 0.8343], ["O", 0.4226, 0.5344, 0.4873], ["O", 0.083, 0.0463, 0.4673], ["O", 0.8249, 0.6341, 0.2538], ["O", 0.8744, 0.0021, 0.374], ["O", 0.7591, 0.9866, 0.8283], ["Ti", 0.1145, 0.4416, 0.524], ["Ti", 0.1862, 0.7293, 0.4625], ["O", 0.3054, 0.3302, 0.6649], ["O", 0.5214, 0.2435, 0.3819], ["O", 0.396, 0.7319, 0.2624], ["Ti", 0.7102, 0.7755, 0.8506], ["O", 0.6078, 0.7757, 0.5203], ["Ti", 0.3215, 0.936, 0.7646], ["Ti", 0.0118, 0.0807, 0.5445], ["O", 0.2417, 0.015, 0.3891], ["Ti", 0.9542, 0.7349, 0.547], ["Ti", 0.8521, 0.3458, 0.3699], ["O", 0.6173, 0.9844, 0.4346], ["O", 0.8509, 0.0218, 0.4936], ["O", 0.1775, 0.4942, 0.7029], ["O", 0.0592, 0.7291, 0.4017], ["O", 0.5861, 0.0754, 0.879], ["O", 0.7135, 0.1879, 0.3277], ["O", 0.3876, 0.2901, 0.8879], ["Ti", 0.6973, 0.5224, 0.3072], ["O", 0.5644, 0.4042, 0.7902], ["O", 0.2895, 0.3054, 0.7766], ["O", 0.2718, 0.6811, 0.5307], ["O", 0.491, 0.9306, 0.5612], ["O", 0.6641, 0.5307, 0.4049], ["O", 0.6531, 0.0766, 0.6623], ["Ti", 0.3141, 0.5075, 0.6615], ["Ti", 0.5584, 0.9527, 0.8236], ["Ti", 0.6758, 0.6845, 0.7047], ["O", 0.8309, 0.7154, 0.4775], ["O", 0.3947, 0.0031, 0.3027], ["Ti", 0.1717, 0.4439, 0.38], ["O", 0.3187, 0.803, 0.4028], ["Ti", 0.5524, 0.8814, 0.6766], ["O", 0.9721, 0.2974, 0.794], ["Ti", 0.9756, 0.4001, 0.729], ["O", 0.4692, 0.5653, 0.7146], ["Ti", 0.5906, 0.336, 0.4522], ["O", 0.3349, 0.5598, 0.3484], ["O", 0.9141, 0.0978, 0.6055], ["O", 0.3581, 0.8429, 0.8166], ["O", 0.9669, 0.5595, 0.7078], ["Ti", 0.6668, 0.9707, 0.5058], ["O", 0.8186, 0.6028, 0.5874], ["O", 0.698, 0.8339, 0.6575], ["Ti", 0.6234, 0.6368, 0.4612], ["O", 0.9669, 0.9044, 0.5711], ["O", 0.4422, 0.213, 0.6967], ["O", 0.8766, 0.2174, 0.4112], ["Ti", 0.379, 0.3666, 0.5353], ["O", 0.5268, 0.0682, 0.765], ["Ti", 0.9231, 0.9656, 0.6613], ["O", 0.0607, 0.1118, 0.8477], ["O", 0.2131, 0.1866, 0.5643], ["O", 0.5152, 0.1628, 0.4936], ["O", 0.5616, 0.8539, 0.7478], ["O", 0.9954, 0.6228, 0.4971], ["O", 0.6048, 0.4614, 0.5095], ["Ti", 0.6325, 0.4661, 0.6025], ["Ti", 0.5671, 0.4171, 0.8669], ["Ti", 0.9302, 0.1167, 0.7998], ["O", 0.1396, 0.5178, 0.4469], ["O", 0.6166, 0.8976, 0.3171], ["Ti", 0.5389, 0.183, 0.3149], ["O", 0.5455, 0.795, 0.872], ["O", 0.5104, 0.5385, 0.5912], ["O", 0.1447, 0.2679, 0.3863], ["O", 0.351, 0.0327, 0.6004], ["Ti", 0.0227, 0.7293, 0.6826], ["O", 0.0695, 0.269, 0.5004], ["O", 0.2191, 0.8943, 0.4983], ["O", 0.3679, 0.2691, 0.4682], ["Ti", 0.7227, 0.0275, 0.3685], ["Ti", 0.5148, 0.7011, 0.3309], ["Ti", 0.5394, 0.1345, 0.5671], ["O", 0.8786, 0.8443, 0.8845], ["O", 0.7664, 0.3202, 0.7404], ["O", 0.8452, 0.5151, 0.3487], ["Ti", 0.4441, 0.3767, 0.73], ["O", 0.2598, 0.4567, 0.5745], ["O", 0.7855, 0.3946, 0.4426], ["O", 0.1406, 0.8314, 0.7367], ["Ti", 0.3121, 0.8443, 0.602], ["O", 0.9343, 0.2823, 0.6724], ["O", 0.9644, 0.3985, 0.568], ["H", 0.92, 0.651, 0.2552], ["H", 0.4445, 0.8323, 0.2555], ["H", 0.2971, 0.7059, 0.2685], ["H", 0.0813, 0.6429, 0.3081], ["H", 0.9555, 0.94, 0.8773], ["H", 0.7861, 0.4055, 0.885], ["H", 0.6207, 0.1763, 0.8836], ["H", 0.4555, 0.712, 0.8777]]}, "structure_after_r2scan": {"lattice_angstrom": [[10.97, 0.0, 0.0], [-5.485, 9.5, 0.0], [0.0, 0.0, 23.275]], "sites_fractional": [["W", 0.1193, 0.6404, 0.0776], ["S", 0.7865, 0.3061, 0.0116], ["S", 0.7859, 0.3074, 0.146], ["W", 0.2859, 0.9742, 0.0778], ["S", 0.9518, 0.6402, 0.0102], ["S", 0.9533, 0.6404, 0.1448], ["W", 0.1188, 0.1402, 0.0787], ["S", 0.7847, 0.8072, 0.0112], ["S", 0.786, 0.8068, 0.1459], ["W", 0.2858, 0.4738, 0.0785], ["S", 0.9524, 0.1403, 0.0111], ["S", 0.9524, 0.1402, 0.1463], ["W", 0.4526, 0.807, 0.0781], ["S", 0.1191, 0.4729, 0.0108], ["S", 0.1197, 0.475, 0.1459], ["W", 0.4522, 0.3069, 0.0787], ["S", 0.119, 0.9745, 0.0105], ["S", 0.1189, 0.9729, 0.1456], ["W", 0.6192, 0.6404, 0.0782], ["S", 0.2851, 0.3069, 0.0116], ["S", 0.2856, 0.3071, 0.1462], ["W", 0.7856, 0.9736, 0.0787], ["S", 0.4523, 0.64, 0.0107], ["S", 0.4532, 0.6403, 0.1454], ["W", 0.6189, 0.1401, 0.0786], ["S", 0.2865, 0.8076, 0.0103], ["S", 0.2854, 0.8073, 0.1449], ["W", 0.7855, 0.4736, 0.0781], ["S", 0.4533, 0.1414, 0.0108], ["S", 0.452, 0.1398, 0.146], ["W", 0.9521, 0.807, 0.0779], ["S", 0.6178, 0.4729, 0.011], ["S", 0.6195, 0.4743, 0.1457], ["W", 0.953, 0.3071, 0.0788], ["S", 0.6195, 0.9738, 0.011], ["S", 0.6186, 0.9733, 0.1461], ["Ti", 0.3003, 0.1672, 0.6348], ["Ti", 0.846, 0.2511, 0.6083], ["Ti", 0.2558, 0.8795, 0.3451], ["O", 0.3791, 0.8825, 0.6773], ["O", 0.5854, 0.6095, 0.2995], ["O", 0.608, 0.3586, 0.2754], ["O", 0.6541, 0.5087, 0.6789], ["O", 0.701, 0.3664, 0.8907], ["O", 0.4211, 0.7116, 0.6262], ["Ti", 0.8881, 0.6122, 0.4277], ["O", 0.3021, 0.0652, 0.8111], ["O", 0.6373, 0.6098, 0.8833], ["O", 0.1311, 0.0377, 0.6607], ["O", 0.1233, 0.7694, 0.6067], ["O", 0.1506, 0.7426, 0.2898], ["Ti", 0.996, 0.1398, 0.4236], ["Ti", 0.2597, 0.0712, 0.4553], ["O", 0.6941, 0.3002, 0.6172], ["O", 0.032, 0.4314, 0.3338], ["O", 0.7322, 0.1451, 0.5465], ["O", 0.4787, 0.2935, 0.582], ["O", 0.8922, 0.782, 0.6825], ["O", 0.7362, 0.7316, 0.7778], ["O", 0.5973, 0.729, 0.4032], ["O", 0.9405, 0.0501, 0.7285], ["Ti", 0.4379, 0.6639, 0.5488], ["Ti", 0.6265, 0.2092, 0.7062], ["Ti", 0.2661, 0.1969, 0.8357], ["O", 0.4304, 0.5401, 0.4859], ["O", 0.0893, 0.0534, 0.4659], ["O", 0.8328, 0.6635, 0.262], ["O", 0.8792, 0.0087, 0.3724], ["O", 0.7746, 0.9945, 0.8271], ["Ti", 0.1223, 0.4493, 0.5234], ["Ti", 0.1987, 0.7399, 0.4589], ["O", 0.3166, 0.3375, 0.6627], ["O", 0.5309, 0.245, 0.3811], ["O", 0.3969, 0.74, 0.2643], ["Ti", 0.728, 0.7864, 0.851], ["O", 0.6167, 0.7822, 0.5184], ["Ti", 0.3358, 0.9477, 0.7665], ["Ti", 0.0229, 0.0881, 0.5435], ["O", 0.2408, 0.022, 0.3826], ["Ti", 0.9611, 0.7396, 0.5459], ["Ti", 0.8606, 0.3552, 0.3673], ["O", 0.6263, 0.9927, 0.4337], ["O", 0.8615, 0.0313, 0.4932], ["O", 0.1882, 0.5008, 0.7009], ["O", 0.0677, 0.737, 0.4002], ["O", 0.6061, 0.0913, 0.8749], ["O", 0.7232, 0.1952, 0.3253], ["O", 0.4002, 0.3077, 0.8887], ["Ti", 0.702, 0.5344, 0.3096], ["O", 0.5736, 0.4146, 0.7901], ["O", 0.2946, 0.3085, 0.7748], ["O", 0.2848, 0.693, 0.5285], ["O", 0.5028, 0.9391, 0.5592], ["O", 0.6745, 0.5403, 0.4021], ["O", 0.666, 0.0839, 0.6622], ["Ti", 0.3252, 0.5147, 0.66], ["Ti", 0.5734, 0.96, 0.824], ["Ti", 0.6883, 0.6922, 0.7049], ["O", 0.8385, 0.7205, 0.477], ["O", 0.4048, 0.0121, 0.3002], ["Ti", 0.1743, 0.4467, 0.3798], ["O", 0.326, 0.81, 0.3978], ["Ti", 0.5642, 0.8892, 0.6774], ["O", 0.9864, 0.3064, 0.7936], ["Ti", 0.9853, 0.4074, 0.7296], ["O", 0.4796, 0.5722, 0.7136], ["Ti", 0.6018, 0.3424, 0.4502], ["O", 0.3356, 0.5653, 0.3486], ["O", 0.9271, 0.105, 0.6056], ["O", 0.3725, 0.8534, 0.8178], ["O", 0.9826, 0.5706, 0.7073], ["Ti", 0.6756, 0.9775, 0.5049], ["O", 0.827, 0.6071, 0.5863], ["O", 0.7101, 0.8412, 0.6573], ["Ti", 0.6309, 0.6432, 0.4603], ["O", 0.9773, 0.9111, 0.5695], ["O", 0.4522, 0.2204, 0.6965], ["O", 0.8853, 0.2278, 0.4112], ["Ti", 0.3893, 0.3727, 0.5331], ["O", 0.5398, 0.0732, 0.7628], ["Ti", 0.9344, 0.9726, 0.6613], ["O", 0.0751, 0.1211, 0.8488], ["O", 0.2243, 0.1957, 0.5633], ["O", 0.543, 0.1799, 0.4936], ["O", 0.5735, 0.8584, 0.7484], ["O", 0.0099, 0.6355, 0.4962], ["O", 0.6105, 0.4685, 0.5065], ["Ti", 0.6403, 0.4728, 0.6022], ["Ti", 0.581, 0.429, 0.8676], ["Ti", 0.9466, 0.1262, 0.8001], ["O", 0.1473, 0.5267, 0.4461], ["O", 0.6211, 0.9035, 0.3165], ["Ti", 0.5501, 0.1922, 0.3121], ["O", 0.5621, 0.805, 0.8724], ["O", 0.5208, 0.5453, 0.5897], ["O", 0.1512, 0.2716, 0.3858], ["O", 0.3644, 0.0404, 0.6], ["Ti", 0.039, 0.7411, 0.6828], ["O", 0.0794, 0.2782, 0.5], ["O", 0.2356, 0.9087, 0.4933], ["O", 0.3783, 0.2712, 0.4668], ["Ti", 0.7281, 0.0348, 0.3663], ["Ti", 0.515, 0.707, 0.331], ["Ti", 0.5537, 0.144, 0.5672], ["O", 0.8973, 0.8558, 0.8833], ["O", 0.7784, 0.3301, 0.7396], ["O", 0.8544, 0.522, 0.3479], ["Ti", 0.4531, 0.384, 0.7306], ["O", 0.2704, 0.467, 0.5732], ["O", 0.7984, 0.4069, 0.4422], ["O", 0.1555, 0.8446, 0.7371], ["Ti", 0.3246, 0.8516, 0.6015], ["O", 0.9452, 0.2861, 0.6741], ["O", 0.9761, 0.4074, 0.5698], ["H", 0.9305, 0.6871, 0.2627], ["H", 0.4433, 0.8385, 0.2539], ["H", 0.2965, 0.71, 0.2673], ["H", 0.0813, 0.6514, 0.3052], ["H", 0.9742, 0.9528, 0.8785], ["H", 0.8021, 0.4207, 0.8932], ["H", 0.6442, 0.1923, 0.8824], ["H", 0.474, 0.722, 0.8816]]}, "definitions": "The barrier for holes is the channel's valence edge less the insulator's, and that for electrons is the insulator's conduction edge less the channel's. By our own rule, the glass's valence edge passes over one filled level for every 20 anions, which in oxides usually puts it 0.2 to 0.7 eV under the highest, and with nitrogen can put it further. Its conduction edge passes over up to as many empty levels that are spread over fewer than ten atoms.", "run_times": ["r²SCAN and HSE06 on the channel in our DFT code, 2 runs (3 to 12 atoms): 22 to 28 s each on 16 vCPUs (AMD EPYC, Intel Xeon).", "melt, quench and vibrations of the glass with PET-MAD, 6 runs (105 atoms): 1,273 to 3,228 s each on 4 vCPUs (AMD EPYC, Intel Xeon).", "r²SCAN relaxation of the glass in our DFT code, 6 runs (105 atoms): 143 to 1,404 s each on 16 vCPUs (AMD EPYC, Intel Xeon).", "levels of the glass in our DFT code, once with HSE06 and twice with dielectric-dependent PBE0, 6 runs (105 atoms): 282 to 732 s each on 16 vCPUs (AMD EPYC).", "melt and quench of the film with PET-MAD, 16 runs (126 atoms): 887 to 2,590 s each on 4 vCPUs (AMD EPYC, Intel Xeon).", "relaxation of the sheet on the film with PET-MAD and D3, 16 runs (162 atoms): 383 to 640 s each on 4 vCPUs (AMD EPYC).", "r²SCAN+rVV10 relaxation of the stack in our DFT code, 16 runs (162 atoms): 61 to 363 s each on 16 vCPUs (AMD EPYC, Intel Xeon)."]}